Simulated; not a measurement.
{"formula": "Nb3VS6", "space_group": "P6_322", "property": "dilute substitutional solute", "of": {"solute": "N", "on_the_site_of": "S"}, "method": {"name": "r²SCAN supercell, relaxed in a fixed cell and corrected for its strain", "program": "dft", "known_error": "In pure non-magnetic metals, plain r²SCAN missed 22 measured heats of solution by 0.13 eV on average and up to 0.5, 32 changes of volume by 0.6 Å³ and up to 3.8, with transition metals' the worst, and 18 bindings with a vacancy by 0.07 eV and up to 0.2, and all three heats at saturation were 0.3 to 0.7 eV too high; no compound was checked; no magnet was checked in this functional."}, "notes": ["One atom of N took the place of one of S in an antiferromagnetic supercell of 60 atoms that repeats every 10.0 Å, and the atoms were relaxed in the fixed cell.", "The remaining notes are on the crystal's structure and ground state.", "r²SCAN can give a metal moments that are too large, or that the real one lacks, and can choose the wrong order."], "caution": "Some of these results are doubtful; see the notes after them.", "structure": {"cell": {"a": 5.8, "c": 12.218}, "sites": [["Nb", "2a", 0, 0, 0], ["Nb", "4f", "1/3", "2/3", 0.5024], ["V", "2c", "1/3", "2/3", 0.25], ["S", "12i", 0.0032, 0.3346, 0.372]], "relaxed_in": "r²SCAN", "starting_structure": "a calculated one from the Materials Project"}, "values": {"replaces": "S", "heat_of_solution_from_its_element_eV": -0.6, "chemical_potential_of_the_replaced_atom_for_that_heat_from_its_element_eV": -2.24, "heat_of_solution_at_saturation_eV": 1.18, "change_of_volume_Å3_per_solute_atom": -6.6}, "ground_state": {"method": "r²SCAN", "program": "dft", "energy_above_hull_meV_per_atom": 0, "magnetic_order": "antiferromagnetic", "kind_of_order_is_decided_in_this_method": false}, "notes_on_the_results": {"notes": ["Its heat of solution on S is −0.60 eV, counted from N₂ molecules, so dissolving it gives off heat. That is for the growth of the host that favours the solute most, with a chemical potential, counted from the element at 0 K, of −2.24 eV for S, in equilibrium with solid VS from the Materials Project and solid Nb₁₄S₅ from the Materials Project. At saturation the heat on S is 1.18 eV, with chemical potentials, counted from the elements at 0 K, of −0.10 eV for N and −0.55 eV for S, in equilibrium with solid Nb₅N₆ from the Materials Project, solid VN from the Materials Project and solid NbNS from our own calculations. That heat depends on how stable solid NbNS really is, for which only a predicted structure was used. The higher the heat at saturation, the less dissolves there. The other elements' sites weren't calculated, and may be cheaper.", "Relaxing moves the nearest atoms: 1 V by 0.43 Å inwards; 3 Nb by between 0.18 Å inwards and 0.01 Å outwards. The N ends 0.42 Å off the site, and as nearest neighbours has 1 V at 2.12 Å and 3 Nb at 2.13 to 2.19 Å. By the cell's stress and the host's bulk modulus, each atom of N would shrink the crystal by 6.6 Å³, or 37% of a mean atom's volume. For the fixed cell's strain, 0.01 eV has been taken off its energy there. The N has next to no moment.", "No site between the atoms was calculated. The cell was relaxed again after the N had been pushed 0.3 Å off its place, so that no symmetry could hold it. That gained no more than 0.02 eV. A lower form may still have been missed. Zero-point motion and the entropy of vibrations are left out.", "Only the neutral solute was calculated. The host's bands only touch or overlap slightly, so the real crystal may have a gap, and a charged solute may then cost less.", "The remaining notes are on the crystal's structure and ground state.", "The magnetic order is undecided, since the lowest states are too close to rank with confidence.", "The ground state's bands, in r²SCAN, touch or overlap only slightly, and that functional can close a real gap."]}, "run_times": {"this_property": ["Choice of a supercell: 3 s on 16 vCPUs (AMD EPYC).", "r²SCAN single point, 4 runs (spin-polarised): from 40 s (20 atoms, 540 k-points) to 8.1 min (60 atoms, 180 k-points) on 16 vCPUs (AMD EPYC), summing to 10 min.", "r²SCAN relaxation in a fixed cell, 3 runs (60 atoms, 3×3×3 k-mesh, spin-polarised): from 1.8 min (4 steps) to 2.8 min (6 steps) on 16 vCPUs (AMD EPYC), summing to 7.2 min.", "Together these used 4.6 vCPU-hours.", "Its runs, timed or not, include those on the perfect crystal, but not any shared ones behind its elements' energies and its competing phases."]}}